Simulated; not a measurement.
{"formula": "Ag5CuBr8", "space_group": "I-4", "property": "plasma frequency and Fermi velocity", "method": {"name": "r²SCAN+U+rVV10 (U = 3 eV on Cu)", "program": "The DFT code and BoltzTraP2 26.3.1", "known_error": "In our tests on 28 metals, its plasma frequencies missed the measured ones by 13% in the median and were mostly too high, most of all in the magnets Fe and FeSn, at 1.7 and 2.6 times the measured."}, "notes": ["BoltzTraP2 interpolated the bands from 242 irreducible k-points. The sums over the Fermi surface are at 300 K, without spin–orbit coupling. The plasma frequency is Drude's, unscreened. All electrons are taken to have one mean free path λ, which isn't calculated. Correlations that make electrons heavier are left out.", "These figures depend on the U, and this method can leave a real Mott insulator metallic.", "These are the figures of the magnetic order that is given, and can change much with that order.", "The remaining notes are on the crystal's structure and ground state.", "r²SCAN+U+rVV10 can choose the wrong magnetic order, or give one to a crystal that really has none."], "caution": "The crystal's structure or ground state is in some doubt; see the notes after the results.", "values": {"plasma_frequency_eV": 1.17, "rms_fermi_velocity_1e5_m_per_s": 1.2, "resistivity_times_mean_free_path_1e-16_ohm_m2": 51.3, "lowest_plasma_frequency_eV": 0.84, "highest_plasma_frequency_eV": 1.31, "resistivity_times_mean_free_path_along_best_axis_1e-16_ohm_m2": 42.8, "resistivity_times_mean_free_path_along_worst_axis_1e-16_ohm_m2": 84.9, "spin_polarisation_of_current_percent": -15}, "structure": {"cell": {"a": 9.301, "c": 8.274}, "sites": [["Ag", "2a", 0, 0, 0], ["Ag", "8g", 0.2322, 0.257, 0.6124], ["Cu", "2c", 0, 0.5, 0.25], ["Br", "8g", 0.0352, 0.2568, 0.3558], ["Br", "8g", 0.0499, 0.2635, 0.8745]], "relaxed_in": "r²SCAN+U+rVV10 (U = 3 eV on Cu)", "starting_structure": "a calculated one from the Alexandria database"}, "ground_state": {"method": "r²SCAN+U+rVV10", "program": "dft", "energy_above_hull_meV_per_atom": 37, "magnetic_order": "ferromagnetic", "kind_of_order_is_decided_in_this_method": false}, "notes_on_the_results": {"notes": ["The plasma frequency is 1.31 eV in the ab plane and 0.84 along c, with a root mean square of 1.17.", "The resistivity times λ is 42.8 × 10⁻¹⁶ Ω m² in the ab plane and 84.9 along c, with a harmonic mean of 51.3.", "The mean plasma frequency is 0.76 eV for the majority spin and 0.89 eV for the minority spin, which add in squares. In these sums the two spins have 0.39 and 0.54 states per eV and atom, with root-mean-square velocities of 1.21 and 1.20 × 10⁵ m/s. With one relaxation time, the current's spin polarisation is 15%, in favour of the minority spin.", "The remaining notes are on the crystal's structure and ground state.", "The magnetic order is undecided, since the lowest states are too close to rank with confidence.", "The ground state's Fermi level lies about 0.3 eV below a gap of about 2.0 eV, with 2 holes between them for every 14 atoms.", "The crystal comes out as a metal with its U, which suits insulators: a U favours moments, and an order of charges or orbitals that would open a gap can be missed."]}, "run_times": {"this_property": ["r²SCAN+U+rVV10 single point with band energies, 5 runs (14 atoms, 256 k-points, spin-polarised): from 23 s (bands at 36 k-points) to 3.0 min (bands at 320 k-points) on 16 vCPUs, summing to 9.1 min.", "BoltzTraP2, band interpolation and Boltzmann transport, 3 runs (14 atoms): from 2 s (10 bands, 36 irreducible k-points) to 5 s (11 bands, 242 irreducible k-points) on 4 vCPUs (AMD EPYC), summing to 9 s.", "Together these used 2.4 vCPU-hours."]}}